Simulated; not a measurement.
{"formula": "RbLi3Cd4F12", "space_group": "Im-3", "property": "relaxed structure and formation energy", "method": {"name": "r²SCAN", "program": "dft", "known_error": "On oxides and halides in our tests, it missed measured formation enthalpies by 0.07 eV per atom and volumes by 1% on average. Its competing phases and elements may have used any of our builds. Put on one zero, their energies agreed within 0.13 meV per atom in nine of ten, but about one magnetic run in fifty ended in another state."}, "notes": ["A learned potential took the relaxation's first steps, and DFT finished it. No distortion of lower symmetry was looked for, except any that an order of spins or orbitals brings, so the crystal may be unstable against one.", "The hull is built from a list of measured and predicted phases of these elements, in the same method. Most of those were relaxed by a learned potential and then loosely by DFT, which in a few left the potential's cell as it was.", "The formation energy is relative to bcc Rb, bcc Li, hcp Cd and F₂ molecules.", "Our list of phases has no other structure of this formula, so none was compared.", "The gap of a halide in r²SCAN is typically 25 to 35% too narrow, by our tests."], "values": {"formation_energy_eV_per_atom": -2.68, "energy_above_hull_meV_per_atom": 72, "cohesive_energy_eV_per_atom": 3.7, "band_gap_eV": 4.28, "gap_is_direct": false, "least_direct_gap_eV": 4.36, "density_g_per_cm3": 4.83, "volume_Å3_per_atom": 13.48, "magnetic_order": "none", "dimensions_of_bonding": 3, "is_polar": false, "nearest_neighbours_Å": {"Li–F": 1.97, "Cd–F": 2.23, "Rb–F": 2.96}, "neighbours": {"Rb": "12 F at 2.96 Å [RbF₁₂ icosahedron]", "Li": "4 F at 1.97 Å [LiF₄ square, angles 86 to 94°]", "Cd": "6 F at 2.23 Å [CdF₆ octahedron]", "F": "1 Li at 1.97 Å, 2 Cd at 2.23 Å and 1 Rb at 2.96 Å"}, "shortest_distances_of_other_pairs_Å": {"Rb–Cd": 3.52, "Li–Cd": 3.52}, "lowest_mixture_of_other_formulas": [{"formula": "CdF2", "space_group": "Fm-3m", "share_of_atoms": 0.45, "formation_energy_eV_per_atom": -2.495, "structure_is_from": "the Materials Project"}, {"formula": "LiF", "space_group": "Fm-3m", "share_of_atoms": 0.3, "formation_energy_eV_per_atom": -3.171, "structure_is_from": "the Materials Project"}, {"formula": "RbCdF3", "space_group": "Pm-3m", "share_of_atoms": 0.25, "formation_energy_eV_per_atom": -2.712, "structure_is_from": "the Materials Project"}], "energy_above_that_mixture_meV_per_atom": 72}, "structure": {"cell": {"a": 8.139}, "sites": [["Rb", "2a", 0, 0, 0], ["Li", "6b", 0, 0.5, 0.5], ["Cd", "8c", 0.25, 0.25, 0.25], ["F", "24g", 0, 0.1656, 0.3233]], "relaxed_in": "r²SCAN", "before_relaxation": {"source": "a calculated one from the Alexandria database", "space_group": "Im-3", "cell": {"a": 8.291}, "sites": [["Rb", "2a", 0, 0, 0], ["Li", "6b", 0, 0.5, 0.5], ["Cd", "8c", 0.25, 0.25, 0.25], ["F", "24g", 0, 0.1659, 0.3226]]}}, "notes_on_the_results": {"notes": ["Through its 4 F, Li shares corners with 8 Cd. Through its 6 F, Cd shares corners with 6 Li and 6 Cd (Cd–F–Cd 132°). That count leaves out Rb.", "No moments survive from a start with parallel spins.", "The band gap is indirect, from H to Γ. The least direct gap lies at Γ."]}, "run_times": {"relaxation_and_ground_state": ["The learned potential PET-MAD, first guess at the structure, which DFT may not use (20 atoms): 15 s on 4 vCPUs (AMD EPYC).", "r²SCAN single point, 2 runs (20 atoms): 17 s (6×6×6 k-mesh) and 18 s (32 k-points, spin-polarised) on 4 vCPUs (Intel Xeon).", "r²SCAN relaxation (20 atoms, 32 k-points, 5 steps): 17 s on 4 vCPUs (Intel Xeon).", "r²SCAN single point with band energies, 2 runs (20 atoms, 32 k-points): 9 s (bands at 4 k-points) and 21 s (bands at 21 k-points) on 4 vCPUs (Intel Xeon).", "Together these used 6.5 vCPU-minutes."]}}